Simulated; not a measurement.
{"formula": "Ti4W2Al3C3", "space_group": "C2/c", "property": "Bader charges", "method": {"name": "r²SCAN, with Bader's analysis of the density", "program": "our DFT code", "known_error": "In our tests on over 100 crystals, our DFT code's and VASP's mean charges of an element differed by 0.01 e in the median, and by about 0.3 e at most, in perchlorates, where our DFT code's match a calculation with all the electrons."}, "notes": ["A Bader charge is not an oxidation state: in a salt it's usually smaller, and in an alloy it also counts how the atoms share the space.", "Our own script averages the atoms' charges, and gives any maximum of the density on a bond between two like atoms of a non-metal or metalloid to those atoms.", "Electrons between the atoms, as in an electride, count as an atom's unless the density has a maximum there.", "The values leave out spin–orbit coupling."], "structure": {"cell": {"a": 9.039, "b": 5.225, "c": 13.96, "beta": 102.51}, "sites": [["Ti", "8f", 0.1126, 0.0808, 0.089], ["Ti", "8f", 0.2191, 0.0858, 0.411], ["W", "8f", 0.0578, 0.4141, 0.9163], ["Al", "4e", 0, 0.8975, 0.25], ["Al", "8f", 0.1572, 0.4267, 0.2493], ["C", "4c", 0.25, 0.25, 0], ["C", "8f", 0.0838, 0.2486, 0.5]], "relaxed_in": "r²SCAN", "starting_structure": "a calculated one from the Open Quantum Materials Database"}, "values": {"mean_charges_e": {"Ti": 1.43, "W": 0.14, "Al": -0.16, "C": -1.84}, "mean_basin_volumes_Å3": {"Ti": 9.7, "W": 18.4, "Al": 17.4, "C": 11.0}}, "ground_state": {"method": "r²SCAN", "program": "our DFT code", "energy_above_hull_meV_per_atom": 12, "magnetic_order": "none"}, "run_times": {"this_property": ["Our DFT code, r²SCAN single point with Bader charges (24 atoms, 300 k-points): 33 s on 16 vCPUs (AMD EPYC)."]}}